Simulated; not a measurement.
{"formula": "Mg3(PO4)2·8H2O", "space_group": "C2/c", "property": "spin–orbit splittings at the band edges", "method": {"name": "r²SCAN with spin–orbit coupling", "program": "dft", "known_error": "In our tests on 11 semiconductors with no atom heavier than tellurium, r²SCAN's split-off energies were typically 5% under the measured ones (in Carrier and Wei, arXiv:cond-mat/0403409), while its gaps are usually too narrow, and its spin splittings have had only one test against measurement (Sakano et al., arXiv:1205.3005)."}, "notes": ["The bands, and so the gap, were made self-consistent with spin–orbit coupling, with no atom moved.", "The crystal has an inversion, which with time reversal keeps every level twofold, so no band's spins are split.", "The remaining notes are on the crystal's structure and ground state.", "The gap in r²SCAN+rVV10 is typically 20 to 30% too narrow, by our tests."], "values": {"r²SCAN_gap_without_the_coupling_eV": 5.8, "r²SCAN_gap_with_the_coupling_eV": 5.8, "valence_top_at": "Γ", "conduction_bottom_at": "Γ", "valence_spin_splitting_meV": 0, "valence_spin_splitting_coefficient_α_eV_Å": 0, "conduction_spin_splitting_meV": 0, "conduction_spin_splitting_coefficient_α_eV_Å": 0}, "structure": {"cell": {"a": 4.634, "b": 27.242, "c": 9.873, "beta": 102.24}, "sites": [["Mg", "4e", 0, 0.0765, 0.25], ["Mg", "4e", 0, 0.1851, 0.25], ["Mg", "4e", 0, 0.3712, 0.25], ["H", "8f", 0.0089, 0.0894, 0.623], ["H", "8f", 0.0127, 0.1693, 0.6248], ["H", "8f", 0.1332, 0.4621, 0.8768], ["H", "8f", 0.1434, 0.2734, 0.8784], ["H", "8f", 0.1911, 0.0105, 0.649], ["H", "8f", 0.2318, 0.308, 0.4374], ["H", "8f", 0.2423, 0.2676, 0.2116], ["H", "8f", 0.2384, 0.4247, 0.4529], ["P", "8f", 0.0725, 0.3682, 0.9356], ["O", "8f", 0.1141, 0.3212, 0.5944], ["O", "8f", 0.1172, 0.4153, 0.5951], ["O", "8f", 0.1806, 0.2398, 0.1498], ["O", "8f", 0.1837, 0.0253, 0.1452], ["O", "8f", 0.1801, 0.1313, 0.1461], ["O", "8f", 0.2104, 0.0754, 0.6409], ["O", "8f", 0.2107, 0.1847, 0.6515], ["O", "8f", 0.2185, 0.3691, 0.0932]], "relaxed_in": "r²SCAN+rVV10", "starting_structure": "a calculated one from the Materials Project"}, "ground_state": {"method": "r²SCAN+rVV10", "program": "dft", "energy_above_hull_meV_per_atom": 0, "magnetic_order": "none"}, "notes_on_the_results": {"notes": ["Without the coupling, neither edge is a threefold level that lies clear of the other bands, so no split-off energy is given."]}, "run_times": {"this_property": ["r²SCAN single point, 2 runs (74 atoms): 12 s (24 k-points) and 21 s (80 k-points) on 16 vCPUs (AMD EPYC).", "r²SCAN single point with band energies, 2 runs (74 atoms, 24 k-points): 12 s (bands at 6 k-points) and 30 s (bands at 63 k-points) on 16 vCPUs (AMD EPYC).", "r²SCAN+SOC single point with band energies (74 atoms, 24 k-points, with a search for the band edges over many further k-points): 41 s on 16 vCPUs (AMD EPYC).", "Together these used 31 vCPU-minutes."]}}